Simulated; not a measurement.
{"formula": "Zr3Al3N", "space_group": "Fd-3m", "property": "vacancy", "of": {"defect": "Zr vacancy", "charge": 0}, "method": {"name": "r²SCAN supercell, relaxed in a fixed cell", "program": "dft", "known_error": "In 25 pure metals the vacancy's energy was 0.3 eV from the measured one on average and up to 1.1 eV off; no alloy or metallic compound was checked, and of magnetic compounds only two oxides, whose O vacancies were 0.3 and 0.9 eV too high."}, "notes": ["It is in a supercell of 56 atoms that repeats every 8.7 Å.", "In the compound the chemical potential of Zr is at most its element's, and wherever it is lower, the vacancy costs less by as much."], "structure": {"origin_choice": 2, "cell": {"a": 12.261}, "sites": [["Zr", "48f", 0.4402, 0.125, 0.125], ["Al", "16c", 0, 0, 0], ["Al", "32e", 0.2094, 0.2094, 0.2094], ["N", "16d", 0.5, 0.5, 0.5]], "relaxed_in": "r²SCAN", "starting_structure": "a calculated one from the Alexandria database"}, "values": {"formation_energy_with_its_atom_put_in_its_element_eV": 3.79, "the_same_with_no_atom_moved_eV": 4.15, "element_as": "ω-Zr (space group P6/mmm, lower in r²SCAN than its usual form)", "change_of_net_moment_muB": 0.0}, "ground_state": {"method": "r²SCAN", "program": "dft", "energy_above_hull_meV_per_atom": 38, "magnetic_order": "none"}, "notes_on_the_results": {"notes": ["Relaxing moves the nearest atoms: 2 N by 0.08 Å outwards.", "A learned potential (PET-OMat) gave DFT its first guess, and found no other low minimum by pushing the atoms around this vacancy."]}, "run_times": {"this_property": ["The learned potential PET-OMat, relaxations of a supercell with a vacancy (55 atoms, 1 defect position): 33 s on 16 vCPUs (AMD EPYC).", "r²SCAN relaxation in a fixed cell, 2 runs (25 k-points): 46 s (56 atoms, 4 steps) and 53 s (55 atoms, 5 steps) on 16 vCPUs (Intel Xeon).", "r²SCAN single point, 4 runs (55 atoms): from 14 s (25 k-points) to 1.9 min (200 k-points) on 16 vCPUs, summing to 4.7 min.", "r²SCAN single point, 2 runs (28 atoms): 10 s (50 k-points) and 1.7 min (400 k-points) on 4 vCPUs (Intel Xeon).", "Together these used 2.0 vCPU-hours.", "Its runs, timed or not, include those on the perfect crystal, but not any shared ones behind its element's energy."]}}